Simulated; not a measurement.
{"material": "amorphous Al₀.₈Tm₀.₂O₁.₅ on GaAs", "family": "amorphous insulators on silicon, germanium and other cubic channels", "design": {"channel": "GaAs", "host": "Al", "guest": "Tm", "share": 0.2, "nitrogen": 0}, "what": "one cell of amorphous Al₀.₈Tm₀.₂O₁.₅", "formula": "Al37Tm9O69", "method": "Quenched from the melt with the learned potential PET-MAD, which also gave the vibrations, and relaxed with its cell in r²SCAN (our DFT code). The gap with vibrations is from one snapshot, so its difference from the gap at rest is noisy. A gap is at Γ. It passes over one filled level for every 20 anions, and up to as many empty ones that are spread over fewer than ten atoms. Our DFT code is version 0.2.0, and VASP is version 6.6.1, in our patched build r10. PET-MAD gives forces in two ways, as the gradient of its energy and by a quicker direct prediction, which needn't agree with it. This cell was quenched with the gradient, and the glasses in the method's own check against measurements with the direct forces. The optical permittivity is from r²SCAN in VASP.", "check_against_measurements": {"summary": "This method failed its check, against internal photoemission from one group on 12 channels and photoemission from seven groups on silicon. Between channels, a change in the insulator's conduction edge over the channel's valence edge was 0.68 eV off (root mean square), where 0.5 was allowed and predicting no change gives 0.70. A change of insulator was 0.69 eV off for electrons, against 0.64, and 0.87 for holes, against 0.92. Without silica, both were about twice as far off as predicting no change. Against internal photoemission, the conduction edges of insulators other than silica lay 0.5 eV too low on silicon, on average, and 0.5 eV too high on germanium. Barriers for holes were 0.7 eV too high on average, and Al₂O₃'s and HfO₂'s on silicon 0.9 to 2.3 eV too high. Nine of the alloy channels weren't compared, SiGe among them. The channel's gap, which the barrier for electrons subtracts, is unchecked, as are the density, the permittivity and the bonds.", "properties": {}}, "known_limit": "Where our DFT code holds a lanthanide's 4f shell in the core, it uses pslibrary's PAW files with an added f projector. That projector was set by agreement with VASP, so a repeat in VASP isn't wholly independent.", "caveats": ["The learned potential treated Tm as Lu. DFT has Tm with its 4f shell in the core, so the edges leave out any 4f levels.", "By our own rule, a cell is partly crystallised if its cations' strongest Bragg peak is over half a perfect crystal's. Glassy ones have 0.15 to 0.4 of it, and some lie between.", "The hybrid's gaps of these glasses can miss those of real films by about 2 eV either way. Silica's is 9.9 eV against a measured 8.9 (Afanas'ev and Stesmans, 2000)."], "quench_ps": 13.8, "partly_crystallised": false, "density_g_cm3": 4.434, "optical_permittivity_zz": 2.928, "gap_ev": {"r2scan": 4.488, "hse06": 5.537, "dielectric_dependent_pbe0": 7.181, "dielectric_dependent_pbe0_with_vibrations": 6.755}, "cations": {"Al": {"anions_around": 4.405, "median_bond_angstrom": 1.795}, "Tm": {"anions_around": 7.0, "median_bond_angstrom": 2.274}}, "largest_force_left_ev_angstrom": 0.007, "structure_from_learned_potential": {"lattice_angstrom": [[11.082, 0.0, 0.0], [0.0, 11.082, 0.0], [0.0, 0.0, 11.082]], "sites_fractional": [["O", 0.4158, 0.0029, 0.8009], ["O", 0.9903, 0.4044, 0.4968], ["O", 0.902, 0.8315, 0.7414], ["O", 0.6822, 0.7206, 0.6402], ["Al", 0.242, 0.7921, 0.9506], ["Al", 0.0972, 0.315, 0.573], ["Al", 0.8854, 0.3313, 0.3995], ["Al", 0.1278, 0.7731, 0.5011], ["O", 0.0381, 0.5675, 0.1835], ["Tm", 0.8066, 0.821, 0.9037], ["O", 0.1443, 0.04, 0.3116], ["Al", 0.4189, 0.5753, 0.2254], ["Tm", 0.8261, 0.8535, 0.5572], ["O", 0.889, 0.4813, 0.0201], ["Al", 0.5723, 0.3395, 0.181], ["Al", 0.6064, 0.5625, 0.029], ["Al", 0.2127, 0.6061, 0.7127], ["O", 0.3977, 0.8053, 0.9962], ["O", 0.2495, 0.8622, 0.4451], ["Al", 0.6711, 0.7148, 0.2519], ["O", 0.8799, 0.6469, 0.5352], ["Al", 0.714, 0.105, 0.5295], ["O", 0.8028, 0.0158, 0.9509], ["Al", 0.5171, 0.1319, 0.0241], ["O", 0.1062, 0.1771, 0.4804], ["O", 0.587, 0.2113, 0.594], ["Al", 0.3115, 0.3254, 0.1135], ["Tm", 0.527, 0.6094, 0.552], ["O", 0.3963, 0.7547, 0.2564], ["O", 0.8687, 0.049, 0.5366], ["O", 0.6276, 0.8565, 0.198], ["O", 0.4845, 0.7635, 0.7677], ["O", 0.0523, 0.7977, 0.3195], ["Al", 0.004, 0.5461, 0.5827], ["O", 0.99, 0.263, 0.6841], ["O", 0.9427, 0.7573, 0.0115], ["O", 0.5658, 0.1806, 0.1695], ["O", 0.0165, 0.0431, 0.7695], ["O", 0.2688, 0.394, 0.9676], ["Al", 0.8735, 0.0943, 0.0679], ["Al", 0.3234, 0.5451, 0.9663], ["Al", 0.9171, 0.1199, 0.6691], ["O", 0.3015, 0.5852, 0.1146], ["Tm", 0.0547, 0.9307, 0.1778], ["O", 0.2161, 0.1553, 0.8405], ["O", 0.2421, 0.6432, 0.8704], ["O", 0.6159, 0.5221, 0.7272], ["O", 0.5615, 0.6194, 0.1646], ["Al", 0.7058, 0.5011, 0.376], ["O", 0.1768, 0.8107, 0.0937], ["Al", 0.1615, 0.0152, 0.4805], ["Al", 0.939, 0.377, 0.7906], ["Tm", 0.3856, 0.2158, 0.5792], ["O", 0.4357, 0.9717, 0.2851], ["O", 0.514, 0.9782, 0.0332], ["O", 0.3315, 0.5556, 0.358], ["O", 0.7675, 0.1411, 0.7221], ["O", 0.4162, 0.2941, 0.7602], ["Al", 0.3236, 0.4754, 0.4945], ["Al", 0.7868, 0.3631, 0.9944], ["O", 0.7999, 0.6544, 0.1847], ["Al", 0.9196, 0.6224, 0.0845], ["O", 0.7865, 0.3503, 0.8406], ["Al", 0.0633, 0.1464, 0.8897], ["O", 0.8405, 0.2474, 0.0838], ["O", 0.0196, 0.3016, 0.9147], ["O", 0.8472, 0.4676, 0.324], ["O", 0.6064, 0.1767, 0.9026], ["Al", 0.5944, 0.3143, 0.464], ["O", 0.1175, 0.4791, 0.6836], ["O", 0.2666, 0.0561, 0.6052], ["O", 0.0315, 0.0829, 0.0346], ["Al", 0.2684, 0.0201, 0.7628], ["Al", 0.4864, 0.8937, 0.888], ["O", 0.1885, 0.2853, 0.2017], ["O", 0.6698, 0.0501, 0.3665], ["Al", 0.3984, 0.8489, 0.3917], ["O", 0.6977, 0.4731, 0.5306], ["O", 0.6777, 0.666, 0.9304], ["O", 0.6476, 0.4098, 0.0563], ["O", 0.2476, 0.3444, 0.5315], ["Al", 0.5624, 0.6368, 0.8208], ["Al", 0.7641, 0.5735, 0.6401], ["Tm", 0.1911, 0.6772, 0.2453], ["Al", 0.5729, 0.8492, 0.6537], ["Al", 0.7002, 0.063, 0.8405], ["Al", 0.113, 0.1953, 0.3186], ["O", 0.1881, 0.8927, 0.8289], ["O", 0.9739, 0.2613, 0.2871], ["O", 0.8945, 0.5112, 0.7105], ["Tm", 0.6154, 0.3143, 0.7543], ["Al", 0.0547, 0.8751, 0.7256], ["O", 0.0567, 0.9108, 0.5581], ["O", 0.4723, 0.4152, 0.5149], ["Al", 0.4667, 0.8687, 0.1489], ["O", 0.8634, 0.9961, 0.1918], ["O", 0.3356, 0.5837, 0.614], ["O", 0.7904, 0.8125, 0.3627], ["O", 0.6619, 0.9598, 0.5867], ["O", 0.4839, 0.8052, 0.5182], ["Al", 0.5304, 0.0973, 0.3077], ["Tm", 0.9256, 0.6534, 0.3441], ["O", 0.6234, 0.634, 0.3799], ["O", 0.478, 0.5496, 0.9294], ["O", 0.6367, 0.9162, 0.8201], ["Al", 0.745, 0.9409, 0.2798], ["O", 0.7585, 0.254, 0.4593], ["O", 0.1233, 0.7292, 0.6633], ["Al", 0.322, 0.2667, 0.8798], ["Tm", 0.0118, 0.3618, 0.1217], ["O", 0.3806, 0.2113, 0.0208], ["O", 0.43, 0.4071, 0.1769], ["O", 0.4734, 0.2067, 0.4013], ["O", 0.1, 0.6203, 0.4573], ["O", 0.621, 0.3843, 0.3189]]}, "structure_after_r2scan": {"lattice_angstrom": [[11.406, -0.129, 0.119], [-0.129, 10.97, -0.005], [0.119, -0.005, 10.846]], "sites_fractional": [["O", 0.4098, 0.0032, 0.8009], ["O", 0.9938, 0.401, 0.4948], ["O", 0.902, 0.8301, 0.7438], ["O", 0.6848, 0.7206, 0.6407], ["Al", 0.2424, 0.7914, 0.9496], ["Al", 0.1001, 0.3188, 0.5757], ["Al", 0.889, 0.3273, 0.3991], ["Al", 0.122, 0.7738, 0.4969], ["O", 0.0321, 0.5748, 0.1769], ["Tm", 0.803, 0.83, 0.9083], ["O", 0.142, 0.039, 0.3065], ["Al", 0.414, 0.5756, 0.2274], ["Tm", 0.8288, 0.853, 0.5552], ["O", 0.8911, 0.4865, 0.0083], ["Al", 0.5681, 0.3411, 0.1819], ["Al", 0.6049, 0.5651, 0.0339], ["Al", 0.209, 0.6052, 0.711], ["O", 0.3929, 0.8057, 0.9949], ["O", 0.2484, 0.8554, 0.4409], ["Al", 0.6721, 0.7134, 0.254], ["O", 0.8795, 0.6459, 0.5337], ["Al", 0.7205, 0.1062, 0.5328], ["O", 0.8, 0.026, 0.9497], ["Al", 0.5124, 0.132, 0.0221], ["O", 0.106, 0.1778, 0.4807], ["O", 0.5891, 0.2065, 0.5965], ["Al", 0.3113, 0.3258, 0.1154], ["Tm", 0.5293, 0.607, 0.5564], ["O", 0.3946, 0.7518, 0.2562], ["O", 0.8726, 0.0481, 0.529], ["O", 0.6279, 0.8544, 0.1964], ["O", 0.4888, 0.7627, 0.7663], ["O", 0.0496, 0.8008, 0.3218], ["Al", 0.0028, 0.5462, 0.58], ["O", 0.9906, 0.262, 0.6865], ["O", 0.9369, 0.7741, 0.0227], ["O", 0.5634, 0.1819, 0.1669], ["O", 0.0163, 0.0424, 0.7678], ["O", 0.2744, 0.3923, 0.9657], ["Al", 0.8734, 0.1017, 0.069], ["Al", 0.326, 0.5464, 0.9652], ["Al", 0.9202, 0.1175, 0.6649], ["O", 0.2978, 0.5793, 0.1184], ["Tm", 0.0466, 0.9265, 0.1693], ["O", 0.2157, 0.1552, 0.8376], ["O", 0.2421, 0.6416, 0.8705], ["O", 0.6196, 0.5241, 0.7348], ["O", 0.5575, 0.6188, 0.1726], ["Al", 0.712, 0.4967, 0.3778], ["O", 0.1746, 0.8079, 0.0937], ["Al", 0.1608, 0.0173, 0.4769], ["Al", 0.9371, 0.3777, 0.793], ["Tm", 0.3902, 0.2116, 0.5827], ["O", 0.439, 0.9693, 0.2875], ["O", 0.5148, 0.977, 0.0325], ["O", 0.3333, 0.5518, 0.3652], ["O", 0.7712, 0.1374, 0.7132], ["O", 0.4231, 0.2934, 0.7633], ["Al", 0.33, 0.4688, 0.502], ["Al", 0.7853, 0.368, 0.9968], ["O", 0.7932, 0.6457, 0.1807], ["Al", 0.9161, 0.6271, 0.0793], ["O", 0.7878, 0.3437, 0.8409], ["Al", 0.0641, 0.1519, 0.8845], ["O", 0.8411, 0.2553, 0.0873], ["O", 0.023, 0.3071, 0.9145], ["O", 0.8505, 0.4644, 0.3254], ["O", 0.6039, 0.1786, 0.8998], ["Al", 0.5974, 0.3114, 0.4664], ["O", 0.1139, 0.4774, 0.679], ["O", 0.2661, 0.0521, 0.6009], ["O", 0.0268, 0.0886, 0.0322], ["Al", 0.267, 0.017, 0.7614], ["Al", 0.484, 0.8955, 0.8853], ["O", 0.1854, 0.2904, 0.2007], ["O", 0.669, 0.0528, 0.3634], ["Al", 0.3967, 0.8459, 0.3949], ["O", 0.6971, 0.4659, 0.5363], ["O", 0.6761, 0.673, 0.9357], ["O", 0.6471, 0.4126, 0.0552], ["O", 0.2521, 0.3379, 0.5416], ["Al", 0.5662, 0.642, 0.825], ["Al", 0.7656, 0.5726, 0.6424], ["Tm", 0.1893, 0.677, 0.2497], ["Al", 0.5787, 0.8492, 0.651], ["Al", 0.6998, 0.069, 0.8391], ["Al", 0.1102, 0.1948, 0.3157], ["O", 0.1841, 0.8904, 0.8284], ["O", 0.9753, 0.2574, 0.284], ["O", 0.8941, 0.5115, 0.7107], ["Tm", 0.617, 0.3196, 0.7531], ["Al", 0.0522, 0.8743, 0.7269], ["O", 0.0581, 0.9115, 0.5581], ["O", 0.4751, 0.412, 0.5217], ["Al", 0.4688, 0.8663, 0.1502], ["O", 0.8617, 0.9977, 0.1904], ["O", 0.3363, 0.5807, 0.6208], ["O", 0.7896, 0.8128, 0.3572], ["O", 0.6699, 0.9562, 0.5809], ["O", 0.4857, 0.8043, 0.5181], ["Al", 0.5336, 0.096, 0.3077], ["Tm", 0.9219, 0.656, 0.3388], ["O", 0.6341, 0.6304, 0.3872], ["O", 0.4789, 0.5548, 0.935], ["O", 0.6338, 0.9211, 0.8188], ["Al", 0.7425, 0.9429, 0.2777], ["O", 0.7611, 0.2538, 0.4594], ["O", 0.117, 0.7247, 0.6625], ["Al", 0.3244, 0.263, 0.8802], ["Tm", 0.0118, 0.3674, 0.1181], ["O", 0.3775, 0.2062, 0.0234], ["O", 0.43, 0.4058, 0.1786], ["O", 0.4769, 0.2054, 0.4029], ["O", 0.0943, 0.6203, 0.4499], ["O", 0.6236, 0.3833, 0.3192]]}, "run_times": ["r²SCAN and HSE06 on the channel's crystal in our DFT code (8 atoms): 46 s on 16 vCPUs (Intel Xeon).", "melt and quench of the insulator on the channel with PET-MAD, 10 runs (250 atoms): 605 to 2,055 s each on 16 vCPUs (AMD EPYC, Intel Xeon).", "r²SCAN relaxation of the stack in our DFT code, 10 runs (250 atoms): 221 to 804 s each on 16 vCPUs (AMD EPYC, Intel Xeon).", "melt, quench and vibrations of the glass with PET-MAD, on its energy's gradient, 6 runs (115 atoms): 3,694 to 4,241 s each on 4 vCPUs (AMD EPYC).", "r²SCAN relaxation of the glass in our DFT code, 6 runs (115 atoms): 102 to 373 s each on 16 vCPUs (AMD EPYC, Intel Xeon).", "levels of the glass in our DFT code, once with HSE06 and twice with dielectric-dependent PBE0, 6 runs (115 atoms): 156 to 383 s each on 16 vCPUs (AMD EPYC, Intel Xeon)."]}